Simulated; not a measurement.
{"formula": "RbLiTeO4", "space_group": "I-4", "property": "electric field gradients and quadrupole couplings", "method": {"name": "r²SCAN", "program": "dft", "known_error": "In our tests on 74 crystals, 83 quadrupole couplings of various elements lay typically 10% from the measured ones, and within 25% four times in five, though small ones can be far off."}, "notes": ["The gradients are for atoms at rest. Vzz is the tensor's principal value of largest size. A coupling is the size of eQVzz/h, for the isotope's tabulated quadrupole moment Q (Stone, IAEA, INDC(NDS)-0833, 2021).", "Spin–orbit coupling is left out, which can move the gradients at and beside Te. In our tests it moved some heavy elements' by next to nothing, and Bi's in Bi₂Se₃ by over half.", "The remaining notes are on the crystal's structure and ground state.", "The gap in r²SCAN is typically 20 to 30% too narrow, by our tests."], "values": {"sites": {"Rb": {"Vzz_1e21_V_per_m2": 0.2, "asymmetry": 0.0, "isotope": "87Rb", "quadrupole_coupling_size_MHz": 0.658, "highest_NQR_line_MHz": 0.329}, "Li": {"Vzz_1e21_V_per_m2": 0.098, "asymmetry": 0.0, "Vzz_axis": "along c", "isotope": "7Li", "quadrupole_coupling_size_MHz": 0.095, "highest_NQR_line_MHz": 0.048}, "Te": {"Vzz_1e21_V_per_m2": -0.187, "asymmetry": 0.0}, "O": {"Vzz_1e21_V_per_m2": 14.7, "asymmetry": 0.03, "isotope": "17O", "quadrupole_coupling_size_MHz": 9.09, "highest_NQR_line_MHz": 2.73}}}, "structure": {"cell": {"a": 5.806, "c": 7.679}, "sites": [["Rb", "2a", 0, 0, 0], ["Li", "2c", 0, 0.5, 0.25], ["Te", "2b", 0, 0, 0.5], ["O", "8g", 0.1187, 0.2271, 0.3636]], "relaxed_in": "r²SCAN", "starting_structure": "a calculated one from the Alexandria database"}, "ground_state": {"method": "r²SCAN", "program": "dft", "energy_above_hull_meV_per_atom": 39, "magnetic_order": "none"}, "run_times": {"this_property": ["r²SCAN single point with electric field gradients (7 atoms, 7×7×7 k-mesh): 7 s on 4 vCPUs (Intel Xeon)."]}}